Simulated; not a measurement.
{"material": "amorphous La₂Hf₂O₇", "defect": "Ge in place of Hf", "method": "These results are calculated by density functional theory, in the hybrid HSE06 unless a key names another functional. The film is modelled by 6 periodic cells, with no surface, which were chosen from 8 for a low energy and a wide gap. First the learned potential PET-MAD-S 1.6 quenched them from the melt at about 80 K/ps, with springs to keep hot anions from pairing. r²SCAN then aged each by keeping whichever of over 100 local disturbances lowered it, and r²SCAN+rVV10 relaxed it to zero stress. Plain r²SCAN then relaxed its atoms once more. Each site is a random Hf atom of a cell. The film only relaxes about the defect, and isn't melted or annealed with it, so an impurity that was there during growth may be bonded otherwise. Our plane-wave PAW DFT code relaxed each charge at fixed volume and spin, first in r²SCAN (500 eV) from distorted starts and from the neighbouring charges' structures, and then in HSE06 (450 eV) from the best of those, at Γ. Spin–orbit coupling and zero-point motion are left out. Charged cells have Kumagai and Oba's correction, and vertical levels that of Gake et al., both in our own code, with the film's dielectric constants from perturbation theory in r²SCAN, at Γ in one to three of its cells.", "known_error": "In our tests, mostly on vacancies, H and main-group guests in oxides and nitrides, a site's thermodynamic level in HSE06 moved by 0.05 eV in VASP at the same structures (root mean square), by 0.2 in a cell four times as large, and by 0.2 with 60% more starts, which moved a mean of six sites by 0.1. Most hardly moved, and a few by 1 eV or more. Those starts moved HSE06's vertical levels by 0.4 eV, and formation energies in both HSE06 and r²SCAN by 0.2, apart from two sites in Si₃N₄. Where we compared them, HSE06's gaps of such cells lay from about 1.5 eV under measured ones (SiO₂ and AlN) to about 1 over (Nb₂O₅), so whether a level near an edge is in a real film's gap isn't settled.", "check_against_measurements": "In HSE06, eleven vertical levels in amorphous oxides were 0.9 eV from measured absorption, photoemission and detrapping energies (root mean square), which misses our bar of 0.6, though an absorption also has the attraction that these leave out. The error in a change was 1.2 eV, against 2.1 for predicting none. HSE06's thermodynamic levels in two silicate glasses failed against redox potentials in melts: under 80% of pairs were in order, and changes were worse than predicting none. A melt compensates each charge and these cells don't, and the errors follow the defect's charge, by about 1 eV for each unit.", "definitions": "A level is the Fermi level at which two relaxed charges are equal in energy, whatever barrier lies between them. A vertical level keeps the atoms of its first charge, and has no attraction between electron and hole. Each method's edges are its own highest filled and lowest empty levels of the same cell with nothing added. They can be tail states, and they and the film's own traps can lie on the miscoordinated atoms that a fast quench leaves. U is the level at which a charge gains an electron less that at which it loses one. It is given only at sites where every carrier is on or beside the defect, and the spin on the Ge changes in both steps with no bond between anions made or broken, so its mean needn't be the difference of the mean levels. A carrier counts as spread if under about half of it lies in a sphere of 15 atoms' volume. So small a cell can't hold a shallow, hydrogen-like state. A state with no unpaired electron is spin-restricted. Each method has its own state of each charge, which is the lowest that it found, except that one with a spread carrier has to be 0.7 eV lower to count, and one with a carrier trapped elsewhere 0.5 eV. Charges that weren't tried can be lower, as the film itself can trap further carriers. A bond is any contact within 0.45 Å of the covalent radii's sum that no third atom bridges at over 80°. Formation energies have the Fermi level at the method's own valence edge, and exchange atoms with Ge and hcp Hf. They leave out what the glass itself gained, where undoing the defect shows a gain. If the Ge held all the change, its formal valence would be the charge plus 4. An atom's spin or share is that in its Voronoi cell.", "charges_tried": ["+1", "0", "−1", "−2"], "site": "1 of 6", "place_angstrom": [5.64, 5.4, 0.43], "bonds_of_the_Hf_that_was_there_in_r2scan": "O at 2.01, O at 2.02, O at 2.05, O at 2.06, O at 2.16, O at 2.26 Å", "the_host_cells_atoms_by_number_of_bonds_in_r2scan": {"Hf": {"6": 19, "7": 1}, "La": {"5": 1, "6": 3, "7": 10, "8": 6}, "O": {"3": 19, "4": 50, "5": 1}}, "structure_before_relaxing_made_from_the_r2scan_host": {"lattice_angstrom": [[11.608, 0.095, 0.041], [0.098, 11.899, -0.053], [0.039, -0.054, 11.783]], "positions_angstrom": {"Hf1": [2.3, 10.76, 7.06], "Hf2": [0.79, 4.84, 4.9], "Hf3": [5.36, 8.16, 6.42], "Hf4": [9.33, 5.96, 0.59], "Hf5": [12.0, 3.34, 2.04], "Hf6": [7.18, 4.64, 6.72], "Hf7": [10.53, 9.94, 8.45], "Hf8": [11.01, 7.3, 10.28], "Hf9": [6.46, 11.43, 2.83], "Hf10": [2.31, 1.45, 9.1], "Hf11": [8.48, 4.21, 9.74], "Hf12": [7.86, 10.2, 6.38], "Hf13": [11.11, 9.93, 4.59], "Hf14": [5.86, 2.86, 3.51], "Hf15": [9.37, 4.67, 3.54], "Hf16": [5.29, 5.91, 8.94], "Hf17": [10.75, 1.04, 11.01], "Hf18": [11.95, 11.83, 1.99], "Hf19": [5.27, 2.53, 9.49], "La20": [11.95, 7.47, 2.62], "La21": [5.07, 8.8, 0.74], "La22": [3.11, 9.66, 3.96], "La23": [3.27, 1.43, 1.13], "La24": [8.85, 1.22, 4.67], "La25": [11.21, 3.37, 7.79], "La26": [3.75, 5.93, 3.11], "La27": [5.24, 10.35, 9.31], "La28": [2.32, 4.95, -1.04], "La29": [9.91, 7.21, 6.02], "La30": [0.83, 1.23, 5.16], "La31": [8.38, 0.95, 8.76], "La32": [7.75, 7.97, 9.56], "La33": [5.32, 0.71, 6.45], "La34": [3.8, 4.11, 6.44], "La35": [8.78, 10.27, 12.15], "La36": [7.78, 2.22, 0.89], "La37": [1.71, 7.23, 7.32], "La38": [1.63, 10.26, 10.71], "La39": [7.38, 8.02, 3.5], "O40": [5.92, 3.92, 1.78], "O41": [-0.69, 1.63, 12.9], "O42": [8.58, 3.53, 7.79], "O43": [11.54, 5.56, 6.75], "O44": [3.67, 5.67, 0.75], "O45": [4.19, 15.46, 3.96], "O46": [1.38, 4.94, 2.91], "O47": [5.87, 10.18, 6.88], "O48": [4.84, 4.4, 10.46], "O49": [3.82, 1.71, 10.62], "O50": [5.62, 1.35, 1.9], "O51": [7.48, 5.73, 8.66], "O52": [8.1, 0.23, 2.09], "O53": [2.48, 5.85, 5.37], "O54": [5.7, 3.97, 8.1], "O55": [7.17, 2.68, 10.26], "O56": [1.06, -1.17, 5.42], "O57": [7.46, 10.51, 4.42], "O58": [8.72, 0.52, 11.18], "O59": [1.48, 3.27, 9.17], "O60": [9.97, 2.69, 9.98], "O61": [3.13, 11.29, 8.85], "O62": [11.04, 11.21, 0.35], "O63": [1.2, 12.61, 10.5], "O64": [1.77, 3.29, 0.6], "O65": [10.79, 6.0, 4.16], "O66": [0.92, 9.56, 8.04], "O67": [3.4, 5.74, 8.36], "O68": [8.04, 3.09, 3.33], "O69": [9.97, 9.96, 6.36], "O70": [3.36, 8.91, 6.64], "O71": [5.82, 6.83, 1.88], "O72": [8.41, 5.35, 5.27], "O73": [10.23, 4.37, 1.59], "O74": [0.47, -2.08, 2.81], "O75": [10.11, 7.82, 8.42], "O76": [3.9, 2.15, 7.91], "O77": [10.5, -0.09, 9.21], "O78": [8.98, 7.74, 11.55], "O79": [10.99, 9.3, 10.36], "O80": [1.21, 6.81, 9.69], "O81": [12.95, 1.63, 2.8], "O82": [5.53, 7.96, 8.49], "O83": [10.8, 11.91, 3.81], "O84": [3.54, 11.6, 5.65], "O85": [11.29, 6.77, 0.47], "O86": [1.33, 0.75, 7.48], "O87": [7.07, 9.62, 1.88], "O88": [7.77, 0.34, 6.58], "O89": [7.76, 4.86, -0.12], "O90": [0.42, 8.12, 5.25], "O91": [6.01, 0.71, 8.83], "O92": [3.73, 9.47, 10.88], "O93": [9.95, 5.5, 10.23], "O94": [1.49, 3.3, 5.99], "O95": [6.71, 9.75, -0.85], "O96": [11.01, 3.4, 4.01], "O97": [6.22, 1.01, 4.32], "O98": [8.61, 6.21, 2.43], "O99": [5.6, 6.07, 6.63], "O100": [8.39, 10.16, 8.48], "O101": [2.1, 11.41, 1.05], "O102": [6.24, 3.32, 5.58], "O103": [7.49, 8.18, 6.09], "O104": [-1.85, 8.52, 3.77], "O105": [2.62, 7.84, 2.62], "O106": [5.87, 6.81, 10.77], "O107": [10.42, 1.79, 6.3], "O108": [4.63, 10.61, 2.49], "O109": [5.01, 8.07, 4.44], "Ge110": [5.64, 5.4, 0.43]}}, "gap_in_hse06_ev": 5.25, "gap_in_r2scan_ev": 4.15, "levels": [{"charges": "+1/0", "above_valence_edge_in_hse06_ev": 0.74, "below_conduction_edge_in_hse06_ev": 4.51, "above_valence_edge_in_r2scan_ev": 0.16, "notes_on_hse06": ["Here the spin changes on the atoms beside the Ge, and hardly on the Ge itself."]}, {"charges": "0/−1", "above_valence_edge_in_hse06_ev": 3.96, "below_conduction_edge_in_hse06_ev": 1.28, "above_valence_edge_in_r2scan_ev": 3.17}, {"charges": "−1/−2", "above_valence_edge_in_hse06_ev": 2.91, "below_conduction_edge_in_hse06_ev": 2.33, "above_valence_edge_in_r2scan_ev": 2.17}, {"charges": "0/−2", "above_valence_edge_in_hse06_ev": 3.44, "below_conduction_edge_in_hse06_ev": 1.81, "above_valence_edge_in_r2scan_ev": 2.67}], "vertical_levels": [{"from_charge": "+1", "to_charge": "0", "above_valence_edge_in_hse06_ev": 2.77, "below_conduction_edge_in_hse06_ev": 2.48}, {"from_charge": "−1", "to_charge": "0", "above_valence_edge_in_hse06_ev": 1.28, "below_conduction_edge_in_hse06_ev": 3.96}, {"from_charge": "−1", "to_charge": "−2", "above_valence_edge_in_hse06_ev": 4.37, "below_conduction_edge_in_hse06_ev": 0.88}, {"from_charge": "−2", "to_charge": "−1", "above_valence_edge_in_hse06_ev": 1.48, "below_conduction_edge_in_hse06_ev": 3.77}], "u_by_charge_in_hse06_ev": {"−1": -1.05}, "states_in_hse06": [{"charge": "+1", "unpaired_electrons": 1, "carriers": "on or beside the defect", "lowest_of_the_charges_tried_at_fermi_levels": "below 0.74 eV", "formation_energy_in_r2scan_ev": 5.96, "correction_included_in_hse06_ev": -0.09, "bonds_of_the_added_Ge": "O at 1.85, O at 1.89, O at 1.89, O at 1.93, O at 1.94, O at 2.03 Å", "atoms_with_most_spin": [{"atom": "O71", "spin": 0.53, "from_the_added_atom_angstrom": 1.9, "bonds": "Ge at 1.93, La at 2.48, La at 2.59, La at 2.83 Å"}, {"atom": "O44", "spin": 0.47, "from_the_added_atom_angstrom": 1.9, "bonds": "Ge at 1.89, La at 2.41, La at 2.74, La at 2.94 Å"}], "other_minima": [{"uncorrected_energy_over_this_in_hse06_ev": -0.1, "unpaired_electrons": 1, "carriers": "some trapped elsewhere in the film"}], "unpaired_electrons_tried_in_either_method": [1], "starts": {"HSE06": 5, "r²SCAN": 9}, "largest_force_ev_per_angstrom": 0.028, "relaxed_positions_of_atoms_that_moved_over_0.15_angstrom": {"O40": [5.79, 3.93, 1.54], "O44": [3.99, 5.97, 0.74], "O48": [4.94, 4.38, 10.58], "O71": [5.83, 6.59, 1.77], "O80": [1.17, 6.65, 9.68], "O106": [5.94, 6.67, 10.85], "Ge110": [5.71, 5.32, 0.33]}}, {"charge": "0", "unpaired_electrons": 0, "lowest_of_the_charges_tried_at_fermi_levels": "above 0.74 eV and below 3.44 eV", "formation_energy_in_r2scan_ev": 6.12, "bonds_of_the_added_Ge": "O at 1.77, O at 1.78, O at 1.79, O at 1.83 Å", "unpaired_electrons_tried_in_either_method": [0], "starts": {"HSE06": 3, "r²SCAN": 9}, "largest_force_ev_per_angstrom": 0.011, "relaxed_positions_of_atoms_that_moved_over_0.15_angstrom": {"La36": [7.68, 2.27, 0.79], "O40": [5.81, 4.08, 1.54], "O48": [4.62, 4.3, 10.35], "O49": [3.83, 1.56, 10.59], "O73": [10.38, 4.49, 1.66], "O82": [5.55, 7.87, 8.62], "O89": [8.11, 4.55, -0.04], "O106": [5.96, 6.44, 10.98], "Ge110": [5.43, 5.57, 0.64]}}, {"charge": "−1", "unpaired_electrons": 1, "carriers": "on or beside the defect", "formation_energy_in_r2scan_ev": 9.29, "correction_included_in_hse06_ev": 0.21, "bonds_of_the_added_Ge": "O at 1.79, O at 1.81, O at 1.88, O at 2.31 Å", "atoms_with_most_spin": [{"atom": "Ge110", "spin": 0.51}, {"atom": "O71", "spin": 0.12, "from_the_added_atom_angstrom": 1.9, "bonds": "Ge at 1.88, La at 2.41, La at 2.50, La at 2.63 Å"}], "other_minima": [{"uncorrected_energy_over_this_in_hse06_ev": 0.76, "unpaired_electrons": 1, "carriers": "some trapped elsewhere in the film"}], "unpaired_electrons_tried_in_either_method": [1], "starts": {"HSE06": 2, "r²SCAN": 15}, "largest_force_ev_per_angstrom": 0.019, "relaxed_positions_of_atoms_that_moved_over_0.15_angstrom": {"Hf1": [2.34, 10.63, 6.96], "Hf9": [6.64, 11.17, 2.91], "Hf14": [5.8, 2.88, 3.79], "Hf18": [11.83, 11.94, 2.04], "La22": [2.93, 10.08, 3.52], "La24": [8.82, 1.49, 4.83], "La26": [3.75, 6.19, 3.17], "La33": [5.29, 0.69, 6.3], "La36": [7.64, 2.27, 0.83], "La39": [7.37, 7.85, 3.59], "O40": [5.1, 4.67, 4.2], "O42": [8.71, 3.67, 7.79], "O45": [4.32, 14.15, 4.79], "O48": [4.7, 4.34, 10.34], "O49": [3.87, 1.56, 10.58], "O50": [5.44, 2.32, 1.83], "O52": [7.87, 0.15, 1.83], "O57": [7.45, 10.23, 4.47], "O68": [7.99, 3.19, 3.14], "O70": [3.39, 8.78, 6.85], "O73": [10.4, 4.53, 1.64], "O74": [0.31, -2.02, 2.8], "O84": [3.68, 11.23, 5.56], "O86": [1.44, 0.66, 7.38], "O87": [7.18, 9.43, 1.89], "O89": [8.06, 4.57, -0.01], "O97": [6.45, 0.89, 4.16], "O101": [2.07, 11.38, 1.29], "O102": [6.86, 3.0, 5.68], "O103": [7.54, 8.11, 6.25], "O105": [2.55, 8.08, 2.58], "O106": [5.76, 6.71, 10.84], "O108": [4.78, 10.83, 2.26], "Ge110": [5.35, 5.61, 0.4]}}, {"charge": "−2", "unpaired_electrons": 0, "carriers": "on or beside the defect", "lowest_of_the_charges_tried_at_fermi_levels": "above 3.44 eV", "formation_energy_in_r2scan_ev": 11.46, "correction_included_in_hse06_ev": 0.59, "bonds_of_the_added_Ge": "O at 1.87, O at 1.92, O at 2.03 Å", "unpaired_electrons_tried_in_either_method": [0, 2], "starts": {"HSE06": 1, "r²SCAN": 28}, "largest_force_ev_per_angstrom": 0.023, "relaxed_positions_of_atoms_that_moved_over_0.15_angstrom": {"Hf9": [6.59, 11.17, 2.9], "Hf14": [5.78, 2.86, 3.81], "Hf18": [11.82, 11.93, 2.03], "La21": [5.19, 8.63, 0.59], "La22": [2.94, 10.04, 3.54], "La24": [8.81, 1.49, 4.82], "La26": [3.75, 6.19, 3.15], "La33": [5.28, 0.68, 6.3], "La36": [7.54, 2.29, 0.81], "La39": [7.31, 7.84, 3.57], "O40": [5.08, 4.65, 4.22], "O42": [8.73, 3.66, 7.77], "O44": [3.65, 5.93, 0.65], "O45": [4.31, 14.14, 4.83], "O46": [1.48, 4.86, 2.99], "O48": [4.57, 4.28, 10.24], "O49": [3.88, 1.49, 10.58], "O50": [5.39, 2.2, 1.88], "O52": [7.82, 0.15, 1.81], "O54": [5.7, 3.91, 7.96], "O57": [7.39, 10.22, 4.46], "O68": [7.98, 3.19, 3.12], "O70": [3.38, 8.79, 6.89], "O73": [10.48, 4.57, 1.67], "O74": [0.29, -2.03, 2.8], "O84": [3.66, 11.24, 5.57], "O87": [7.13, 9.43, 1.87], "O89": [8.25, 4.45, 0.0], "O97": [6.46, 0.88, 4.18], "O101": [2.04, 11.34, 1.25], "O102": [6.87, 2.99, 5.67], "O103": [7.53, 8.1, 6.26], "O105": [2.5, 8.05, 2.63], "O106": [5.83, 6.61, 10.88], "O108": [4.72, 10.87, 2.28], "Ge110": [5.45, 5.44, 0.53]}}]}